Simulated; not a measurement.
{"material": "amorphous SiO₂/largely crystalline HfO₂ with an oxide layer of 75% Sr and 25% Nd", "family": "dipole layers between amorphous silica and largely crystalline hafnia", "design": {"dopant": "Nd", "codopant": "Sr", "share": 75}, "added_cations_1e14_per_cm2": {"Nd": 1.81, "Sr": 5.44}, "method": "Learned potentials made this structure. NEP89 quenched the two films, and PET-MAD relaxed them, and then, with every mass set to 25 u, melted the middle of the stack at 5000 K, held it at 3200 K for 4.5 ps, cooled it to 1400 K in 9 ps and then to 100 K, and relaxed it. r²SCAN in our DFT code at 500 eV (PAW, Γ point, dipole correction) then relaxed it for up to 12 steps, towards 0.12 eV/Å. Atoms tagged 0 stayed where the potentials put them, and those tagged 2 moved as one body. The undoped stacks' and crystalline oxides' values were calculated beforehand in our DFT code, with the same PAW files. A threshold shift is the vacuum step of a blank, which is the same stack with a layer of HfO₂, less this stack's. The learned potential is poor for open 4f shells, so it melted La in place of Nd, and only the DFT relaxation tells the two apart. There Nd is trivalent, with its 4f electrons held in the core, so their levels are left out of the gap.", "check_against_measurements": "This method missed its check: for six elements, differences between mean shifts were 0.32 V off, where 0.25 was allowed and predicting no change gives 0.44. That supports a large change's direction, and not its size. The other quantities are unchecked. No measured shift was compared for Nd. Measured with Sr alone, in other stacks: the most negative of five caps of unknown dose (Kirsch et al., Applied Physics Letters, 2008), whose shifts were 0.25 to 0.6 V in size (Sivasubramani et al., VLSI Symposium 2007).", "limits": "There is no silicon channel, gate metal or fixed charge, and the layer was put at the interface by hand. The potentials have no explicit long-range electrostatics. PET-MAD's energies favour large dipoles more than r²SCAN's do, so it probably exaggerates differences between layers. The slab's free faces can set its gap. The melt's height is fixed by an assumed volume for each oxide, which the added thickness mostly repeats.", "note": "This is one small glass. Its step scatters from glass to glass by 0.6 to 1.2 V, depending on the layer, so only the mean of many is a prediction. A state's shares are as our DFT code divides it among the atoms, and another division would give other shares.", "caution": "Some of these results are doubtful; see the notes after them.", "zero_of_the_shifts": "The blank only adds HfO₂ to HfO₂, which should shift nothing, yet its vacuum step lies 0.26 ± 0.05 V from that of the stack with no layer, for an unknown cause. So the zero of these shifts is unsure by about that much, and those from the blank were mostly more negative than the measured ones.", "threshold_shift_of_all_cells_V": {"mean": -0.955, "standard_error": 0.083, "cells": 128, "mean_from_the_stack_with_no_layer": -0.69}, "r2SCAN": {"vacuum_step_hafnia_less_silica_eV": -1.078, "slab_gap_eV": 3.687, "highest_filled_state_shares": {"O": 0.94, "Si": 0.04, "Hf": 0.0, "Nd": 0.0, "Sr": 0.01}, "lowest_empty_state_shares": {"O": 0.39, "Si": 0.0, "Hf": 0.61, "Nd": 0.0, "Sr": 0.0}, "threshold_shift_V": -0.217, "largest_force_left_eV_per_angstrom": 0.102, "dopants": {"Nd": {"effective_coordination_number": 6.12, "oxygen_bond_angstrom": 2.414, "share_of_its_oxygens_on_Si": 0.58, "share_of_its_oxygens_on_Hf": 0.42}, "Sr": {"effective_coordination_number": 4.93, "oxygen_bond_angstrom": 2.503, "share_of_its_oxygens_on_Si": 0.57, "share_of_its_oxygens_on_Hf": 0.43}}, "Si_O_Si_bridges": 43, "oxygens_on_one_Si": 10, "O_O_bonds": 0}, "structure_from_the_learned_potentials": {"cell_angstrom": [10.5, 10.5, 29.0], "elements": "O O Si O O O O Si O O O Si O O O Si O Si Si O O O O O O O Si O Si Si O O O Si O O Si O Si O Si O O O O Si O O Si O Si O O O O Si O O Si O O Si Si O O Si Si O Si Si O O O O Hf O O O O O O O O O Hf Hf O Hf Hf O O Hf O Hf O O O Hf O Hf Hf O O O O O O Hf Hf O O O Hf Hf O O Hf O Hf O O Hf O O O Hf O O O O Hf Hf O Hf O O O Hf O O O O Hf Hf Nd O Sr Sr Sr O O O Nd Sr O O O Sr O Sr O", "tags": "10001001100001100100101100100110101011111001100111110011100001001111001122121112221222121112211211212121222122111212121122221221111222112111212111111111111111111", "positions_angstrom": [[6.458, 9.188, 9.85], [10.329, 9.98, 5.414], [3.38, 1.358, 6.117], [6.757, 5.049, 8.311], [0.845, 9.377, 9.812], [6.169, 8.656, 5.614], [4.841, 9.188, 7.796], [3.729, 9.567, 11.99], [2.042, 4.064, 11.802], [3.032, 5.545, 5.189], [8.821, 7.913, 5.49], [7.364, 7.682, 6.158], [7.902, 3.769, 6.342], [8.361, 7.526, 10.336], [3.254, 2.071, 10.491], [0.332, 0.782, 6.233], [10.494, 8.426, 7.522], [4.146, 2.114, 9.13], [10.331, 9.633, 8.612], [9.469, 2.91, 8.338], [9.299, 3.961, 10.801], [4.723, 3.605, 8.938], [4.601, 6.164, 9.681], [5.286, 0.928, 9.441], [10.488, 4.592, 6.634], [1.016, 7.548, 5.223], [10.301, 3.441, 9.636], [3.54, 8.05, 5.852], [9.413, 3.357, 6.778], [6.363, 5.068, 12.43], [10.344, 3.986, 13.308], [0.295, 0.471, 7.836], [0.723, 2.298, 10.284], [10.304, 8.426, 5.892], [3.699, 8.127, 12.727], [1.853, 0.997, 5.797], [0.791, 9.432, 11.432], [0.734, 7.966, 12.029], [1.462, 4.379, 13.358], [9.995, 10.335, 11.85], [1.923, 2.442, 11.406], [9.912, 2.078, 5.91], [6.963, 6.157, 5.854], [6.138, 4.409, 10.932], [0.797, 4.674, 9.12], [3.625, 4.202, 5.955], [1.872, 6.428, 7.355], [2.176, 10.068, 11.997], [7.758, 8.507, 9.196], [3.939, 9.329, 10.346], [5.536, 4.932, 9.453], [1.633, 1.789, 12.807], [3.558, 1.579, 7.724], [3.666, 2.724, 5.266], [10.091, 10.018, 14.508], [5.063, 9.773, 9.292], [4.822, 0.02, 12.683], [4.324, 0.111, 5.65], [2.386, 6.914, 5.871], [5.187, 4.408, 6.323], [7.48, 7.823, 7.757], [8.292, 7.296, 11.943], [4.714, 9.126, 6.195], [2.556, 3.998, 7.179], [9.326, 6.124, 12.321], [9.192, 4.514, 12.332], [9.12, 10.066, 13.209], [2.095, 3.602, 14.591], [6.7, 4.818, 6.7], [1.29, 4.928, 7.59], [6.822, 6.657, 12.323], [8.786, 9.746, 9.031], [6.434, 5.692, 23.747], [1.184, 8.446, 21.986], [6.442, 3.445, 18.045], [1.176, 5.718, 21.795], [1.207, 9.643, 18.138], [4.642, 4.66, 17.961], [1.215, 4.168, 18.283], [4.688, 8.447, 21.974], [4.687, 0.472, 21.789], [6.435, 0.441, 23.742], [8.221, 4.618, 18.011], [2.932, 5.693, 23.74], [9.937, 9.565, 22.284], [8.183, 1.728, 23.379], [3.034, 4.619, 20.161], [8.183, 6.977, 23.376], [1.21, 0.289, 19.72], [3.021, 2.415, 16.71], [4.9, 7.402, 17.909], [4.684, 1.73, 23.373], [4.683, 3.196, 21.984], [4.479, 0.436, 19.667], [7.893, 2.12, 18.617], [9.934, 8.13, 23.811], [2.614, 9.87, 15.733], [8.411, 0.496, 19.643], [6.432, 8.133, 23.798], [4.725, 6.082, 19.497], [4.684, 6.982, 23.368], [6.389, 9.397, 16.211], [6.432, 2.882, 23.808], [8.362, 8.587, 12.911], [1.18, 3.193, 21.983], [9.931, 5.688, 23.747], [8.19, 8.442, 21.986], [10.029, 8.383, 18.047], [9.929, 4.312, 22.276], [9.931, 2.88, 23.804], [6.455, 7.172, 19.851], [10.201, 1.672, 19.528], [8.133, 5.988, 19.561], [2.931, 4.314, 22.276], [9.934, 9.664, 20.167], [2.938, 8.132, 23.797], [2.934, 8.38, 17.302], [9.938, 0.44, 23.755], [3.14, 3.231, 18.452], [10.138, 6.966, 19.457], [2.932, 2.882, 23.803], [2.937, 9.565, 22.272], [8.19, 0.466, 21.798], [4.685, 5.717, 21.791], [9.855, 4.53, 20.134], [1.182, 1.729, 23.375], [2.939, 0.441, 23.74], [5.035, 2.182, 18.856], [2.646, 6.933, 18.975], [6.464, 10.069, 19.845], [9.79, 3.248, 18.302], [6.434, 4.314, 22.278], [8.181, 3.189, 21.984], [1.181, 6.979, 23.375], [0.764, 7.657, 16.693], [7.958, 0.653, 13.414], [8.182, 5.717, 21.794], [1.226, 5.674, 19.676], [6.419, 4.636, 19.996], [2.928, 9.712, 20.25], [1.18, 0.47, 21.794], [8.556, 9.937, 17.957], [6.441, 9.565, 22.273], [6.482, 8.642, 18.06], [1.51, 8.073, 14.37], [8.12, 7.401, 17.934], [3.853, 4.895, 15.456], [8.138, 0.929, 15.948], [2.677, 6.479, 11.125], [3.439, 7.32, 15.699], [1.833, 5.921, 13.533], [6.295, 2.642, 16.291], [1.297, 1.467, 15.139], [5.536, 8.026, 14.279], [2.687, 1.662, 19.593], [7.69, 4.142, 12.868], [10.079, 2.291, 16.613], [6.439, 1.562, 11.852], [4.359, 9.883, 18.006], [4.648, 0.759, 15.992], [5.204, 5.028, 13.488]]}, "structure_after_r2SCAN": {"cell_angstrom": [10.5, 10.5, 29.0], "elements": "O O Si O O O O Si O O O Si O O O Si O Si Si O O O O O O O Si O Si Si O O O Si O O Si O Si O Si O O O O Si O O Si O Si O O O O Si O O Si O O Si Si O O Si Si O Si Si O O O O Hf O O O O O O O O O Hf Hf O Hf Hf O O Hf O Hf O O O Hf O Hf Hf O O O O O O Hf Hf O O O Hf Hf O O Hf O Hf O O Hf O O O Hf O O O O Hf Hf O Hf O O O Hf O O O O Hf Hf Nd O Sr Sr Sr O O O Nd Sr O O O Sr O Sr O", "tags": "10001001100001100100101100100110101011111001100111110011100001001111001122121112221222121112211211212121222122111212121122221221111222112111212111111111111111111", "positions_angstrom": [[6.484, 9.15, 9.864], [10.329, 9.98, 5.414], [3.38, 1.358, 6.117], [6.757, 5.049, 8.311], [0.945, 9.359, 9.727], [6.169, 8.656, 5.614], [4.841, 9.188, 7.796], [3.802, 9.491, 11.971], [2.058, 3.954, 11.696], [3.032, 5.545, 5.189], [8.821, 7.913, 5.49], [7.364, 7.682, 6.158], [7.902, 3.769, 6.342], [8.464, 7.465, 10.228], [3.351, 1.973, 10.471], [0.332, 0.782, 6.233], [10.494, 8.426, 7.522], [4.213, 2.089, 9.104], [10.331, 9.633, 8.612], [9.469, 2.91, 8.338], [9.354, 3.771, 10.8], [4.723, 3.605, 8.938], [4.684, 6.148, 9.728], [5.39, 0.925, 9.36], [10.488, 4.592, 6.634], [1.016, 7.548, 5.223], [10.357, 3.387, 9.6], [3.54, 8.05, 5.852], [9.413, 3.357, 6.778], [6.458, 4.958, 12.342], [10.4, 3.884, 13.287], [0.295, 0.471, 7.836], [0.838, 2.227, 10.092], [10.304, 8.426, 5.892], [3.826, 8.002, 12.586], [1.853, 0.997, 5.797], [0.883, 9.312, 11.344], [0.805, 7.821, 11.873], [1.517, 4.232, 13.275], [10.059, 10.192, 11.687], [1.965, 2.348, 11.276], [9.912, 2.078, 5.91], [6.963, 6.157, 5.854], [6.211, 4.273, 10.875], [0.799, 4.675, 9.118], [3.625, 4.202, 5.955], [1.872, 6.428, 7.355], [2.222, 9.9, 12.068], [7.787, 8.491, 9.186], [3.97, 9.404, 10.321], [5.572, 4.897, 9.458], [1.573, 1.653, 12.616], [3.558, 1.579, 7.724], [3.666, 2.724, 5.266], [10.263, 9.837, 14.307], [5.115, 9.774, 9.275], [4.85, -0.025, 12.704], [4.324, 0.111, 5.65], [2.386, 6.914, 5.871], [5.187, 4.408, 6.323], [7.48, 7.823, 7.757], [8.417, 7.163, 11.818], [4.714, 9.126, 6.195], [2.556, 3.998, 7.179], [9.436, 5.981, 12.18], [9.258, 4.386, 12.301], [9.232, 9.897, 13.055], [2.185, 3.396, 14.44], [6.7, 4.818, 6.7], [1.29, 4.928, 7.59], [6.943, 6.52, 12.152], [8.792, 9.754, 9.038], [6.751, 5.336, 23.351], [1.501, 8.09, 21.59], [6.736, 3.128, 17.659], [1.492, 5.362, 21.399], [1.499, 9.282, 17.792], [4.946, 4.349, 17.586], [1.533, 3.836, 17.889], [5.005, 8.092, 21.578], [5.003, 0.116, 21.394], [6.751, 0.086, 23.346], [8.522, 4.292, 17.624], [3.248, 5.337, 23.345], [10.254, 9.21, 21.888], [8.499, 1.372, 22.983], [3.343, 4.283, 19.773], [8.5, 6.621, 22.98], [1.517, -0.043, 19.344], [3.337, 2.067, 16.347], [5.172, 7.116, 17.591], [5.001, 1.374, 22.977], [5.0, 2.84, 21.588], [4.791, 0.129, 19.279], [8.189, 1.795, 18.241], [10.251, 7.774, 23.415], [2.806, 9.66, 15.412], [8.721, 0.182, 19.275], [6.749, 7.777, 23.402], [5.029, 5.745, 19.14], [5.0, 6.626, 22.972], [6.677, 9.055, 15.885], [6.748, 2.527, 23.412], [8.476, 8.425, 12.81], [1.497, 2.837, 21.587], [10.248, 5.332, 23.351], [8.507, 8.086, 21.59], [10.276, 8.048, 17.713], [10.246, 3.956, 21.88], [10.247, 2.525, 23.408], [6.756, 6.822, 19.502], [10.507, 1.33, 19.135], [8.431, 5.645, 19.187], [3.247, 3.958, 21.88], [10.242, 9.326, 19.782], [3.254, 7.776, 23.402], [3.231, 8.149, 17.05], [10.254, 0.084, 23.36], [3.462, 2.884, 18.077], [10.43, 6.608, 19.099], [3.248, 2.526, 23.408], [3.254, 9.209, 21.877], [8.506, 0.111, 21.402], [5.002, 5.361, 21.395], [10.17, 4.172, 19.749], [1.499, 1.373, 22.98], [3.255, 0.085, 23.344], [5.348, 1.901, 18.546], [2.92, 6.605, 18.595], [6.762, 9.738, 19.473], [10.089, 2.931, 17.939], [6.751, 3.958, 21.882], [8.497, 2.833, 21.588], [1.498, 6.623, 22.979], [0.91, 7.336, 16.31], [8.062, 0.474, 13.257], [8.498, 5.361, 21.399], [1.528, 5.33, 19.286], [6.728, 4.294, 19.617], [3.25, 9.367, 19.842], [1.496, 0.114, 21.399], [8.823, 9.6, 17.618], [6.757, 9.209, 21.877], [6.78, 8.329, 17.719], [1.687, 7.954, 14.178], [8.4, 7.063, 17.593], [3.877, 4.746, 15.276], [8.392, 0.637, 15.715], [2.707, 6.348, 11.055], [3.623, 7.137, 15.431], [1.936, 5.76, 13.45], [6.564, 2.302, 15.934], [1.551, 1.194, 14.888], [5.671, 7.677, 14.078], [2.988, 1.322, 19.206], [7.755, 4.041, 12.839], [10.373, 1.96, 16.278], [6.542, 1.461, 11.778], [4.67, 9.625, 17.596], [4.938, 0.43, 15.48], [5.3, 5.01, 13.397]]}, "notes_on_the_results": {"known_limit": "Where our DFT code holds a lanthanide's 4f shell in the core, it uses pslibrary's PAW files with an added f projector. That projector was set by agreement with VASP, so a repeat in VASP isn't wholly independent. "}, "run_times": ["melt and quench of 2 cells with the learned potential PET-MAD, 64 runs (161 atoms): 1,930 to 5,712 s each on 4 vCPUs (AMD EPYC, Intel Xeon).", "r²SCAN relaxation in our DFT code, 128 runs (161 atoms): 146 to 1,354 s each on 16 vCPUs (AMD EPYC, Intel Xeon).", "HSE06 single point in our DFT code, 4 runs (161 atoms): 535 to 1,103 s each on 16 vCPUs (AMD EPYC, Intel Xeon)."]}